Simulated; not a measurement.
{"formula": "BaSrGe", "space_group": "P4/nmm", "property": "orbital make-up of the electronic states", "method": {"name": "r²SCAN, with Löwdin's projections of the states", "program": "our DFT code", "known_error": "In our tests on 61 crystals, our DFT code and VASP agreed within 0.05 eV on a centre and 1 point on a share nine times in ten, but another choice of orbitals often changes a share by 10 to 60% of itself, and typically moves a centre by 0.1 eV, or by 0.3 for an early metal's d and 0.7 for a metal's p."}, "notes": ["Our DFT code projects the states on free atoms' orbitals, made orthogonal by Löwdin's method, and our own script averages over energy, so counts and shares are approximate.", "A shell's centre is the mean energy of the middle 80% of its filled states, over all its element's atoms, and its marks are the means around their 10% and 90% points. Its count includes its share of the bonds, so a formally empty shell has one too.", "Energies are from the valence-band top, and states are counted down to −17 eV. A shell may have gaps between its marks, so its centre is a mean and needn't be a level. Weight in a distant band can pull a mark far out, and the centre too.", "The shares of the highest filled and the lowest empty state are means over any states that are degenerate with them. Those within 0.3 eV can differ, since a flatter band nearby can outweigh that state.", "The rest of the states lies in shells that aren't named, such as most elements' outer s, or in no orbital, as between the atoms. Most metals' empty p shells aren't projected on, so their neighbours' counts and shares take in part of that weight.", "The empty d shells of Ba and Sr are projected on for the shares, and not for the counts.", "The d shells of Ba and Sr are wide enough to take in part of the neighbours' states, so their weight in the filled states can be too high.", "These states are calculated without spin–orbit coupling, which would split Ba 5p."], "caution": "The crystal's structure or ground state is in some doubt; see the notes after the results.", "values": {"filled_shells": {"Ba 5p": {"electrons_per_atom": 6.0, "centre_eV": -14.32, "lower_mark_eV": -14.5, "upper_mark_eV": -14.2}, "Ge 4s": {"electrons_per_atom": 1.7, "centre_eV": -7.25, "lower_mark_eV": -7.5, "upper_mark_eV": -6.9}, "Ge 4p": {"electrons_per_atom": 4.4, "centre_eV": -1.0, "lower_mark_eV": -1.9, "upper_mark_eV": -0.5}}, "shares_within_0.3_eV_of_the_valence_band_top_percent": {"Ge 4p": 78, "Ba 5d": 9, "Sr 4d": 7, "the rest": 5}, "shares_within_0.3_eV_of_the_conduction_band_bottom_percent": {"Ba 5d": 77, "Ge 4p": 11, "Sr 4d": 9, "the rest": 3}, "shares_of_the_highest_filled_state_percent": {"Ge 4p": 90, "Sr 4d": 4, "the rest": 6}, "shares_of_the_lowest_empty_state_percent": {"Ba 5d": 83, "Sr 4d": 13, "the rest": 4}}, "structure": {"origin_choice": 2, "cell": {"a": 5.279, "c": 8.106}, "sites": [["Ba", "2c", 0.25, 0.25, 0.3736], ["Sr", "2a", 0.75, 0.25, 0], ["Ge", "2c", 0.25, 0.25, 0.7723]], "relaxed_in": "r²SCAN", "starting_structure": "a calculated one, made by putting other elements into a structure from the Materials Project or the Crystallography Open Database and relaxing it with the learned potential PET-OMat"}, "ground_state": {"method": "r²SCAN", "program": "our DFT code", "energy_above_hull_meV_per_atom": 35, "magnetic_order": "none"}, "notes_on_the_results": {"notes": ["The highest energy at which Ba 5p holds most of the states is −14.15 eV, and the next band begins 6.40 eV above that.", "The remaining notes are on the crystal's structure and ground state.", "The crystal lies 35 meV per atom above another structure of this formula, one built by analogy with a form of BaCaGe, in space group Pnma.", "In r²SCAN, a gap as narrow as this crystal's is often half the real one, or less."]}, "run_times": {"this_property": ["Our DFT code, r²SCAN single point with density of states, 2 runs (6 atoms, 245 k-points, 847-point k-mesh for the density of states): 9 to 12 s each on 16 vCPUs (AMD EPYC).", "Of these, the runs added for the analysis of the shells (methods run: r²SCAN) used 2.4 vCPU-minutes.", "Of these, the runs added for the analysis of the band edges (methods run: r²SCAN) used 3.2 vCPU-minutes.", "A calculation may also rest on runs that weren't added for it."]}}